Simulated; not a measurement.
{"formula": "K2HfF6", "space_group": "C2/c", "property": "infrared spectrum", "method": {"name": "r²SCAN, from the harmonic vibrations at Γ and the Born charges", "program": "dft", "known_error": "In our tests of r²SCAN on 200 measured infrared and Raman lines of 41 crystals, half of the frequencies were within 1.6% and nine in ten within 7%, soft ones worst, but no intensity was compared with a measurement."}, "notes": ["By symmetry, the optical modes are 13Ag + 14Bg, seen in Raman spectra alone; and 12Au + 12Bu, seen in infrared spectra alone.", "Only a few kinds of bond are examined in naming a mode's motion, so it may also stretch others.", "The lines are at their harmonic, transverse frequencies. Stability away from Γ wasn't calculated. Intensities are areas, averaged over directions and for a mole of the formula as it's written. A relative one has the largest as 100, and is null where symmetry forbids the line. Brackets give the direction of the field that is absorbed. Only the main shares of the kinetic energy are given.", "The values leave out spin–orbit coupling.", "The remaining notes are on the crystal's structure and ground state.", "The gap of a halide in r²SCAN is typically 25 to 35% too narrow, by our tests."], "values": {"infrared_active_lines": 24, "strongest_line_cm-1": 428, "its_intensity_km_per_mol": 390, "total_intensity_km_per_mol": 1930, "highest_polar_longitudinal_frequency_cm-1": 549, "lines": [{"frequency_cm-1": 50, "symmetry": "Ag", "relative_intensity": null, "raman_active": true, "kinetic_energy": "F 66%, Hf 18%, K 16%"}, {"frequency_cm-1": 73, "symmetry": "Bu (⊥ b)", "relative_intensity": 15, "raman_active": false, "kinetic_energy": "F 58%, K 39%"}, {"frequency_cm-1": 84, "symmetry": "Bg", "relative_intensity": null, "raman_active": true, "kinetic_energy": "K 72%, F 21%"}, {"frequency_cm-1": 89, "symmetry": "Au (∥ b)", "relative_intensity": 0, "raman_active": false, "kinetic_energy": "F 86%"}, {"frequency_cm-1": 95, "symmetry": "Bg", "relative_intensity": null, "raman_active": true, "kinetic_energy": "F 73%, K 17%"}, {"frequency_cm-1": 97, "symmetry": "Bu (⊥ b)", "relative_intensity": 0, "raman_active": false, "kinetic_energy": "K 76%, Hf 20%"}, {"frequency_cm-1": 111, "symmetry": "Au (∥ b)", "relative_intensity": 2, "raman_active": false, "kinetic_energy": "K 85%"}, {"frequency_cm-1": 112, "symmetry": "Ag", "relative_intensity": null, "raman_active": true, "kinetic_energy": "Hf 42%, K 36%, F 22%"}, {"frequency_cm-1": 114, "symmetry": "Bg", "relative_intensity": null, "raman_active": true, "kinetic_energy": "Hf 45%, F 32%, K 23%"}, {"frequency_cm-1": 124, "symmetry": "Bu (⊥ b)", "relative_intensity": 0, "raman_active": false, "kinetic_energy": "K 78%"}, {"frequency_cm-1": 135, "symmetry": "Au (∥ b)", "relative_intensity": 19, "raman_active": false, "kinetic_energy": "K 78%"}, {"frequency_cm-1": 141, "symmetry": "Bg", "relative_intensity": null, "raman_active": true, "kinetic_energy": "K 86%"}, {"frequency_cm-1": 144, "symmetry": "Ag", "relative_intensity": null, "raman_active": true, "kinetic_energy": "K 57%, F 39%"}, {"frequency_cm-1": 149, "symmetry": "Bg", "relative_intensity": null, "raman_active": true, "kinetic_energy": "F 72%, K 19%"}, {"frequency_cm-1": 155, "symmetry": "Ag", "relative_intensity": null, "raman_active": true, "kinetic_energy": "K 98%"}, {"frequency_cm-1": 158, "symmetry": "Bg", "relative_intensity": null, "raman_active": true, "kinetic_energy": "K 76%, F 20%"}, {"frequency_cm-1": 165, "symmetry": "Bu (⊥ b)", "relative_intensity": 32, "raman_active": false, "kinetic_energy": "K 50%, F 41%"}, {"frequency_cm-1": 166, "symmetry": "Ag", "relative_intensity": null, "raman_active": true, "kinetic_energy": "K 87%"}, {"frequency_cm-1": 171, "symmetry": "Bg", "relative_intensity": null, "raman_active": true, "kinetic_energy": "Hf 55%, F 39%"}, {"frequency_cm-1": 177, "symmetry": "Au (∥ b)", "relative_intensity": 7, "raman_active": false, "kinetic_energy": "K 69%, F 31%"}, {"frequency_cm-1": 181, "symmetry": "Bu (⊥ b)", "relative_intensity": 71, "raman_active": false, "kinetic_energy": "F 80%"}, {"frequency_cm-1": 198, "symmetry": "Au (∥ b)", "relative_intensity": 0, "raman_active": false, "kinetic_energy": "F 74%, K 25%"}, {"frequency_cm-1": 201, "symmetry": "Bu (⊥ b)", "relative_intensity": 12, "raman_active": false, "kinetic_energy": "F 96%"}, {"frequency_cm-1": 211, "symmetry": "Ag", "relative_intensity": null, "raman_active": true, "kinetic_energy": "F 95%"}, {"frequency_cm-1": 228, "symmetry": "Ag", "relative_intensity": null, "raman_active": true, "kinetic_energy": "F 83%, Hf 16%"}, {"frequency_cm-1": 235, "symmetry": "Au (∥ b)", "relative_intensity": 14, "raman_active": false, "kinetic_energy": "F 90%"}, {"frequency_cm-1": 243, "symmetry": "Bg", "relative_intensity": null, "raman_active": true, "kinetic_energy": "F 87%"}, {"frequency_cm-1": 264, "symmetry": "Ag", "relative_intensity": null, "raman_active": true, "kinetic_energy": "F 99%"}, {"frequency_cm-1": 277, "symmetry": "Bu (⊥ b)", "relative_intensity": 35, "raman_active": false, "kinetic_energy": "F 79%, Hf 21%"}, {"frequency_cm-1": 288, "symmetry": "Bg", "relative_intensity": null, "raman_active": true, "kinetic_energy": "F 70%, Hf 30%"}, {"frequency_cm-1": 294, "symmetry": "Bu (⊥ b)", "relative_intensity": 35, "raman_active": false, "kinetic_energy": "F 86%"}, {"frequency_cm-1": 307, "symmetry": "Bu (⊥ b)", "relative_intensity": 2, "raman_active": false, "kinetic_energy": "F 98%"}, {"frequency_cm-1": 312, "symmetry": "Bg", "relative_intensity": null, "raman_active": true, "kinetic_energy": "F 96%"}, {"frequency_cm-1": 317, "symmetry": "Au (∥ b)", "relative_intensity": 20, "raman_active": false, "kinetic_energy": "F 88%"}, {"frequency_cm-1": 326, "symmetry": "Au (∥ b)", "relative_intensity": 11, "raman_active": false, "kinetic_energy": "F 93%"}, {"frequency_cm-1": 344, "symmetry": "Ag", "relative_intensity": null, "raman_active": true, "kinetic_energy": "F 95%"}, {"frequency_cm-1": 358, "symmetry": "Au (∥ b)", "relative_intensity": 22, "raman_active": false, "kinetic_energy": "F 92%"}, {"frequency_cm-1": 373, "symmetry": "Bu (⊥ b)", "relative_intensity": 33, "raman_active": false, "kinetic_energy": "F 98%", "motion": "stretches Hf–F"}, {"frequency_cm-1": 373, "symmetry": "Bg", "relative_intensity": null, "raman_active": true, "kinetic_energy": "F 99%", "motion": "stretches Hf–F"}, {"frequency_cm-1": 378, "symmetry": "Ag", "relative_intensity": null, "raman_active": true, "kinetic_energy": "F 98%", "motion": "stretches Hf–F"}, {"frequency_cm-1": 386, "symmetry": "Bu (⊥ b)", "relative_intensity": 11, "raman_active": false, "kinetic_energy": "F 99%", "motion": "stretches Hf–F"}, {"frequency_cm-1": 392, "symmetry": "Bg", "relative_intensity": null, "raman_active": true, "kinetic_energy": "F 98%", "motion": "stretches Hf–F"}, {"frequency_cm-1": 396, "symmetry": "Au (∥ b)", "relative_intensity": 38, "raman_active": false, "kinetic_energy": "F 96%", "motion": "stretches Hf–F"}, {"frequency_cm-1": 426, "symmetry": "Bg", "relative_intensity": null, "raman_active": true, "kinetic_energy": "F 89%", "motion": "stretches Hf–F"}, {"frequency_cm-1": 428, "symmetry": "Bu (⊥ b)", "relative_intensity": 100, "raman_active": false, "kinetic_energy": "F 86%", "motion": "stretches Hf–F"}, {"frequency_cm-1": 430, "symmetry": "Ag", "relative_intensity": null, "raman_active": true, "kinetic_energy": "F 94%", "motion": "stretches Hf–F"}, {"frequency_cm-1": 439, "symmetry": "Au (∥ b)", "relative_intensity": 12, "raman_active": false, "kinetic_energy": "F 97%", "motion": "stretches Hf–F"}, {"frequency_cm-1": 443, "symmetry": "Bg", "relative_intensity": null, "raman_active": true, "kinetic_energy": "F 96%", "motion": "stretches Hf–F"}, {"frequency_cm-1": 453, "symmetry": "Ag", "relative_intensity": null, "raman_active": true, "kinetic_energy": "F 99%", "motion": "stretches Hf–F"}, {"frequency_cm-1": 528, "symmetry": "Ag", "relative_intensity": null, "raman_active": true, "kinetic_energy": "F 100%", "motion": "stretches Hf–F"}, {"frequency_cm-1": 549, "symmetry": "Au (∥ b)", "relative_intensity": 0, "raman_active": false, "kinetic_energy": "F 100%", "motion": "stretches Hf–F"}]}, "structure": {"cell": {"a": 6.552, "b": 11.387, "c": 6.87, "beta": 90.95}, "sites": [["K", "8f", 0.021, 0.1561, 0.0024], ["Hf", "4e", 0, 0.4516, 0.25], ["F", "8f", 0.0337, 0.4011, 0.954], ["F", "8f", 0.1899, 0.3062, 0.2766], ["F", "8f", 0.2095, 0.0132, 0.2801]], "relaxed_in": "r²SCAN", "starting_structure": "a calculated one from the Materials Project"}, "ground_state": {"method": "r²SCAN", "program": "dft", "energy_above_hull_meV_per_atom": 0, "magnetic_order": "none"}, "notes_on_the_results": {"notes": ["The Born charges, as means over directions and each element's atoms, are 1.22 for K, 4.40 for Hf and −1.14 for F. A line's dipole needn't follow from the mean Born charges, since their principal values run from −1.85 to −0.64 for F."]}, "run_times": {"this_property": ["r²SCAN DFPT Γ-point phonons, permittivity and Born charges with their ground state (18 atoms, 36 k-points, further k-points of its own for the field's response): 24 s on 16 vCPUs (AMD EPYC)."]}}